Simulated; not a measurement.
{"formula": "La2CuFeO6", "space_group": "P2_1/c", "property": "relaxed structure and formation energy", "method": {"name": "r²SCAN+U (U = 3 eV on Cu and 2.5 eV on Fe)", "program": "dft", "known_error": "On oxides, oxysalts and halides of mono- and divalent Cu in our tests, each left out of the fit of its elements' energies, it missed measured formation enthalpies by 0.02 eV per atom on average. Its competing phases and elements may have used one too. Put on one zero, their energies agreed within 0.13 meV per atom in nine of ten, but about one magnetic run in fifty ended in another state."}, "notes": ["A learned potential took the relaxation's first steps, and DFT finished it. No distortion of lower symmetry was looked for, except any that an order of spins or orbitals brings, so the crystal may be unstable against one.", "The hull is built from a list of measured and predicted phases of these elements, in the same method. Most of those were relaxed by a learned potential and then loosely by DFT, which in a few left the potential's cell as it was.", "The energies of the metals with a U, and of O₂, F₂ and Cl₂, each have a shift that is fitted to measured formation enthalpies.", "A label such as O1 counts that element's sites, in the structure's order.", "Through its 9 O, La shares faces with 1 Cu and 1 Fe, edges with 6 La, 3 Cu and 3 Fe, and corners with 6 La. Through its 6 O, Cu shares faces with 2 La, edges with 6 La, and corners with 6 Fe. Through its 6 O, Fe shares faces with 2 La, edges with 6 La, and corners with 6 Cu.", "The formation energy is relative to double hcp La, Cu's fitted energy, Fe's fitted energy and O₂'s fitted energy.", "Our list of phases has no other structure of this formula, so none was compared.", "In our tests on ten oxides and oxychlorides of divalent Cu, the gap in r²SCAN with a U missed measured ones by 0.4 eV on average, and was from 1.0 too narrow to 0.4 too wide.", "r²SCAN+U can choose the wrong magnetic order, or give one to a crystal that really has none.", "Where Cu is beyond divalent, the gap and the moments can be false: r²SCAN with a U gave both to LaCuO₃, whose films are paramagnetic metals (Wang et al., arXiv:2504.07369, 2025)."], "structure": {"cell": {"a": 5.531, "b": 5.507, "c": 9.55, "beta": 125.39}, "sites": [["La", "4e", 0.255, 0.0249, 0.7497], ["Cu", "2a", 0, 0, 0], ["Fe", "2d", 0.5, 0, 0.5], ["O", "4e", 0.1824, 0.0096, 0.2515], ["O", "4e", 0.2629, 0.7223, 0.0368], ["O", "4e", 0.3148, 0.2249, 0.0371]], "relaxed_in": "r²SCAN+U (U = 3 eV on Cu and 2.5 eV on Fe)", "before_relaxation": {"source": "a guess, made by putting other elements into another crystal's structure, and relaxing or resizing it with learned potentials", "space_group": "P2_1/c", "cell": {"a": 5.467, "b": 5.561, "c": 9.454, "beta": 125.2}, "sites": [["La", "4e", 0.256, 0.0332, 0.7502], ["Cu", "2a", 0, 0, 0], ["Fe", "2d", 0.5, 0, 0.5], ["O", "4e", 0.1908, 0.0097, 0.2546], ["O", "4e", 0.259, 0.7112, 0.0334], ["O", "4e", 0.3196, 0.2215, 0.0345]]}}, "values": {"formation_energy_eV_per_atom": -2.571, "energy_above_hull_meV_per_atom": 0, "band_gap_eV": 0.53, "gap_is_direct": false, "least_direct_gap_eV": 0.89, "density_g_per_cm3": 6.91, "volume_Å3_per_atom": 11.86, "magnetic_order": "ferrimagnetic", "kind_of_order_is_decided_in_this_method": true, "net_moment_μB_per_formula_unit": 3.0, "dimensions_of_bonding": 3, "is_polar": false, "nearest_neighbours_Å": {"Fe–O": 1.97, "Cu–O": 1.99, "La–O": 2.42}, "neighbours": {"La": "9 O at 2.42 to 2.97 Å [3 more O at 3.12 to 3.19 Å]", "Cu": "6 O (2 at 1.99 and 4 at 2.00 Å) [CuO₆ octahedron]", "Fe": "6 O at 1.97 Å [FeO₆ octahedron]", "O1": "1 Fe at 1.97 Å, 1 Cu at 2.00 Å (Fe–O–Cu 158°) and 3 La (1 at 2.42, 1 at 2.60 and 1 at 2.97 Å)", "O2": "1 Fe at 1.97 Å, 1 Cu at 2.00 Å (Fe–O–Cu 160°) and 3 La (1 at 2.47, 1 at 2.63 and 1 at 2.79 Å)", "O3": "1 Fe at 1.97 Å, 1 Cu at 1.99 Å (Fe–O–Cu 159°) and 3 La (1 at 2.47, 1 at 2.63 and 1 at 2.79 Å)"}, "shortest_distances_of_other_pairs_Å": {"La–Cu": 3.26, "La–Fe": 3.26, "La–La": 3.86, "Cu–Fe": 3.89}, "lowest_mixture_of_other_formulas": [{"formula": "LaFeO3", "space_group": "Pnma", "share_of_atoms": 0.5, "formation_energy_eV_per_atom": -2.848, "structure_is_from": "the Materials Project"}, {"formula": "LaCu2O4", "space_group": "C2/c", "share_of_atoms": 0.35, "formation_energy_eV_per_atom": -1.874, "structure_is_from": "the Materials Project"}, {"formula": "La2O2(O2)", "space_group": "C2/m", "share_of_atoms": 0.15, "formation_energy_eV_per_atom": -3.24, "structure_is_by_analogy": true}], "energy_above_that_mixture_meV_per_atom": -5}, "notes_on_the_results": {"notes": ["The relaxed crystal is itself among the listed phases, one built by analogy with a form of Pr₂CuFeO₆.", "Occupations of the d shells' natural orbitals, out of 1 for each spin, with U = 3 eV on Cu and 2.5 eV on Fe: Cu, majority 1.00 × 2, 0.99 × 3 and minority 1.00 × 3, 0.60, 0.59; Fe, majority 1.00 × 3, 0.95 × 2 and minority 0.30, 0.29, 0.12, 0.11 × 2.", "The band gap is indirect, from the zone-boundary point k = (0.5, 0, −1) to a point near k = (0, 0, 0.17). Both edges of the gap belong to the majority spin. The least direct gap within one spin lies at the zone-boundary point k = (0.5, 0, −1). Here k is in the reciprocal axes of the conventional cell."]}, "run_times": {"relaxation_and_ground_state": ["The learned potential PET-OMat, first guess at the structure, which DFT may not use (20 atoms): 8 s on 4 vCPUs (Intel Xeon).", "r²SCAN+U single point (20 atoms, 36 k-points, spin-polarised): 41 s on 4 vCPUs (AMD EPYC).", "r²SCAN+U single point, 34 runs: from 12 s (20 atoms, 120 k-points, light settings) to 61 s (40 atoms, 54 k-points, spin-polarised, light settings) on 16 vCPUs (AMD EPYC), summing to 19 min.", "r²SCAN+U search for the lowest filling of the orbitals, 2 runs (20 atoms, 12 k-points, spin-polarised, light settings): 32 s to 1.9 min each on 4 vCPUs (AMD EPYC).", "r²SCAN+U single point, 2 runs (20 atoms, 36 k-points, spin-polarised): 58 to 59 s each on 4 vCPUs (AMD EPYC).", "r²SCAN+U relaxation, 4 runs (spin-polarised): from 40 s (20 atoms, 72 k-points, 10 steps) to 2.0 min (40 atoms, 36 k-points, 9 steps) on 16 vCPUs (AMD EPYC), summing to 5.5 min.", "r²SCAN+U single point with band energies, 2 runs (20 atoms, 150 k-points, spin-polarised): 26 s (bands at 39 k-points) and 48 s (bands at 165 k-points) on 16 vCPUs (AMD EPYC).", "Together these used 7.1 vCPU-hours."]}}